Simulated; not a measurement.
{"step": "Ta(NH)I5* → Ta(NH)I4* + I*", "face": "ε-TaN(10-11)", "about": "Part of a network of reactions for the thermal atomic layer deposition of TaN on itself. The slab was cut from the crystal at rev-vdW-DF2's lattice (a = 5.210, c = 2.913 Å), and is 9.2 Å thick, with its lowest 58% of atoms held and N outermost. In rev-vdW-DF2 it had the lowest surface energy of 12 endings with the film's own formula, of 4 low-index faces that aren't polar, each in its smallest cell. In rev-vdW-DF2's tests of this slab with Cl, CO and an adatom, a finer k-mesh than the energies' moved an energy of adsorption by up to 0.02 eV (0.7%), a wider cell (where the site was the same) by 0.006 eV (0.3%), and more held layers by 0.03 eV (1.1%), where the percentages are of those energies' mean size. Vibrations are taken on a rigid slab, so by the reduced mass the stretch of a bond to one of its N, other than H's, can be a quarter or more too low. The film is taken to be this form of the crystal, though it may grow in another, or be amorphous.", "method": "Plane-wave PAW DFT in our DFT code. rev-vdW-DF2 made the structures and vibrations, from starts that learned potentials proposed, and r²SCAN+rVV10, optB88-vdW and RPBE are single points on those structures. optB88-vdW is close kin to rev-vdW-DF2, so their agreement shows little, and RPBE has no dispersion, so it binds large fragments too weakly. A star marks what is adsorbed. Each fragment is alone in its cell on a clean face, where a film that grows is crowded and rough. Energies are electronic, with no zero-point energy unless they say so. The slab is Ta48N48, with its lowest 56 atoms held, in a cell of 1.12 nm² by 27.5 Å, with a dipole correction. Its k-mesh is 2×2 shifted for structures and 3×3 shifted for energies, which are extrapolated from a Gaussian smearing of 0.2 eV. Each energy had a search for lower electronic states. rev-vdW-DF2's also tested for a magnet, and the other methods have spin only where it found one. Wavenumbers are with the slab held still, so by the reduced mass the stretch of a bond to one of its atoms is too low, by up to about half where that atom is much the lighter. Reactants and products are each at their lowest found, and apart, from runs that aren't among those timed here. Atoms count as bonded within 1.22 times the sum of their covalent radii plus 0.1 Å, and hollows of different stacking aren't told apart.", "search": "The learned potential PET-MAD began 18 scans and 40 guesses with the bonds half made, and refined the lowest, which it also tried at 24 other places. Another learned potential climbed from 32 copies of the lowest tops. DFT tried 2 of the lowest paths, and a lower one may exist. Moves between sites and conformers are taken to be faster than the step. One calculator jumped between all these structures, which is the likely cause of any warning on its trajectory's energy.", "known_errors": ["Against 15 barriers of small molecules on Ru, Rh, Ir and NiAl, derived from measurements (three are those of functionals that match molecular beams, one of them RPBE), the mean absolute error was 0.41 eV (46% of the mean size) in rev-vdW-DF2, 0.50 (55%) in r²SCAN+rVV10, 0.35 (39%) in optB88-vdW and 0.16 (18%) in RPBE. On average rev-vdW-DF2 put the 7 from the gas 0.56 eV (77%) too low, the 5 splittings on the surface 0.29 eV (31%) too low and the 3 recombinations 0.28 eV (22%) too high. In rev-vdW-DF2, 29 differences between them of over 0.2 eV (0.87 on average) were 58% off, and 86% had the right sign. So rev-vdW-DF2 missed our pass mark (0.2 eV and 25%, with differences under 50% off and 85% right in sign). RPBE met it. Trends between faces are barely tested. No measured case had a halogen, a precursor or a large ligand, or was on Mo or a silicide.", "In all 26 whole reactions that were checked against tabulated enthalpies (of metal halides, carbonyls and RuO₄), all four methods put the way from the gaseous precursor to the film too far uphill, by a mean 1.6 to 1.9 eV a molecule (47% to 57% of the mean size). Their spread doesn't show this error, and how it's shared among the steps is unknown.", "A random 162 steps were searched again on PET-MAD alone, about three times as hard and from another seed. In rev-vdW-DF2 its top was over 0.1 eV lower (about 14% of a typical barrier) in 24, and that much higher in 11. Only 10 of the lower ones were converged saddles that lead to the products, and those were at most 0.5 eV lower.", "As a test of the program alone, VASP made r²SCAN+rVV10 single points on the same structures for 1099 steps of smaller fragments without spin. Its barriers differed from our DFT code's by a mean 0.004 eV (0.6% of their mean size), and by at most 0.03."], "outcome": "The top is a saddle that was converged on DFT's forces, with a negative curvature along its mode. DFT relaxations from its two sides gave the structures before and after it. Those could stop at 0.05 eV/Å, so either may be a shelf and no true minimum. The Ta–I distance is already 3.73 Å in the minimum before this saddle, which is past what counts as a bond. ", "reaction_energy_eV": {"rev-vdW-DF2": -3.95, "r²SCAN+rVV10": -4.06, "optB88-vdW": -3.9, "RPBE": -3.7, "range": "0.36 eV, 9% of their mean size (0.16 eV without RPBE)", "signs": "agree"}, "in_rev-vdW-DF2": {"apart": {"Ta(NH)I5*": "Ta to 1 Ta; I to 1 Ta (×2); I to 3 Ta; N to 2 Ta", "Ta(NH)I4*": "Ta to 1 N and 2 Ta; I to 1 Ta (×2); I to 2 Ta; N to 2 Ta", "I*": "I to 2 Ta"}, "along_the_path": {"before": {"eV_against_the_top_on_the_structures_mesh": -0.01, "parting_Ta1–I2_Å": 3.73, "bonded": "I to 3 Ta; I to 2 Ta; I to 1 Ta"}, "top": {"eV_against_the_top_on_the_structures_mesh": 0.0, "parting_Ta1–I2_Å": 3.7, "bonded": "I to 3 Ta; I to 2 Ta; I to 1 Ta"}, "after": {"eV_against_the_top_on_the_structures_mesh": -0.42, "parting_Ta1–I2_Å": 4.34, "bonded": "I to 2 Ta (×2); I to 1 Ta"}}, "at_the_top": {"bonds_to_the_slab_Å": {"I2–Ta(s)": [2.84, 3.18, 3.32], "I3–Ta(s)": [2.85, 3.12], "I6–Ta(s)": [2.87]}, "own_bonds_Å": {"Ta1–I3": 3.49, "Ta1–I4": 2.67, "Ta1–I5": 2.68, "Ta1–I6": 2.88, "Ta1–N7": 1.75, "N7–H8": 1.02}, "bader_charge_e": -1.13, "bader_charges_e": {"Ta1": 1.85, "I2": -0.5, "I3": -0.49, "I4": -0.4, "I5": -0.42, "I6": -0.48, "N7": -1.12, "H8": 0.42}, "work_function_eV": {"clean": 4.28, "with_it": 4.35}, "d_band_centre_of_the_bonded_atoms_when_clean_eV": 0.91, "largest_move_of_a_slab_atom_Å": 0.09, "wavenumbers_cm-1": "26i 10 18 24 28 40 47 54 56 59 66 78 92 114 119 123 162 173 188 206 525 570 963 3521", "structure_Å": "Ta1 0.00 0.00 3.66; I2 2.03 2.26 1.55; I3 -2.79 -0.33 1.59; I4 2.15 0.33 5.21; I5 -1.20 2.39 3.91; I6 1.35 -1.96 2.05; N7 -0.98 -1.12 4.59; H8 -1.52 -1.71 5.22; Ta(s) 3.63 1.46 -1.25; Ta(s) 0.14 1.51 -0.89; Ta(s) 2.34 4.16 -0.53; Ta(s) -1.74 -1.14 -1.23; Ta(s) -3.05 1.58 -0.52; Ta(s) 2.37 -1.13 -0.50"}}, "notes": ["Past the top further bonds part, to give Ta(NH)I3* + 2 I*, so the path doesn't end at the equation's products, and any backward rate follows only from detailed balance.", "In rev-vdW-DF2, r²SCAN+rVV10, optB88-vdW, RPBE the top lies below the reactants or the products, so the barrier is at least the rise to the higher of those."], "doubts": ["Some of these results are doubtful; see the notes after them."], "notes_on_the_results": {"doubts": ["Ta(NH)I5* has a moment in r²SCAN+rVV10 that differs from rev-vdW-DF2's by over 2 μB, so that energy may include the slab's own magnetism.", "Ta(NH)I5* has a pose 0.37 eV lower in rev-vdW-DF2 that counts as broken, though its Ta–I distance is only 3.72 Å, so its energy depends on where a bond is taken to end."]}, "run_times": ["a search for a fragment's poses with the learned potential PET-MAD (104 atoms): 1,046 s on 16 vCPUs (AMD EPYC).", "a search for a step's saddles with the learned potential PET-MAD (104 atoms): 1,122 s on 16 vCPUs (AMD EPYC).", "rev-vdW-DF2 search for a saddle and its ends in our DFT code, with the learned potential PET-MAD choosing the steps, 5 runs (104 atoms): 1,101 to 6,500 s each on 16 vCPUs (AMD EPYC, Intel Xeon).", "rev-vdW-DF2 relaxation of a slab in our DFT code (96 atoms): 72 s on 16 vCPUs (AMD EPYC).", "rev-vdW-DF2 single point on a slab in our DFT code, with a search for lower electronic states, 3 runs (96 to 104 atoms): 88 to 797 s each on 16 vCPUs (AMD EPYC, Intel Xeon).", "r²SCAN+rVV10 single point on a slab in our DFT code, with a search for lower electronic states, 2 runs (96 to 104 atoms): 280 to 1,516 s each on 16 vCPUs (AMD EPYC, Intel Xeon).", "optB88-vdW single point on a slab in our DFT code, with a search for lower electronic states, 2 runs (96 to 104 atoms): 127 to 129 s each on 16 vCPUs (AMD EPYC, Intel Xeon).", "RPBE single point on a slab in our DFT code, with a search for lower electronic states, 2 runs (96 to 104 atoms): 103 to 313 s each on 16 vCPUs (Intel Xeon).", "searches for saddles and their ends with a learned potential, and not DFT (104 atoms): 50 s on one shared H100.", "rev-vdW-DF2 force constants of an adsorbate by finite differences in our DFT code, 2 runs (104 atoms): 739 to 1,209 s each on 16 vCPUs (AMD EPYC)."]}